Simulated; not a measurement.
{"material": "amorphous Ti₅₅Zr₂₃Si₁₇B₅", "family": "amorphous metals", "design": {"base": "Ti", "second": "Si", "second_percent": 17, "third": "Zr", "third_percent": 23, "fourth": "B", "fourth_percent": 5}, "nominal_atomic_percent": {"B": 5.0, "Si": 17.0, "Ti": 55.0, "Zr": 23.0}, "method": "The learned potential PET-MAD-S 1.6 cooled 6 melts of about 100 atoms (starting temperature 3300 to 3800 K) at 91 to 100 K/ps, with its pressure corrected to DFT's, to 45% of their starting temperature, and then to 300 K in a few ps. r²SCAN then relaxed each glass's atoms and volume at 0 K. So fast a quench leaves more disorder than a real glass has, and the composition may really crystallise or unmix. VASP then calculated the cells in r²SCAN at one k-point, without spin. A cell counts as relaxed if no force is over 0.15 eV/Å. For the moduli, our DFT code relaxed the atoms of each cell further, to a tolerance of 0.01 eV/Å, in r²SCAN at one k-point, at VASP's volume and with spin treated as in VASP. In the cells that gave moduli, no atom moved by more than 0.12 Å. Our DFT code then relaxed the atoms again under each of six strains, at ±1%. A cell gives no moduli if an atom then moves by over 0.15 Å. The cells that stay elastic may be stiffer than the others. A standard error from two or three cells can be far too small. One k-point is coarse for a metal, so a finer mesh could move the moduli either way. The moduli are Voigt's averages, an upper bound. Neighbours are counted within the mean of their solid-angle shells (but within 0.4 Å of the sum of their covalent radii for a pair of B or P with B, Si, P or Ge), and their means are over the atoms. The mean bond length averages each kind of bond's median. In the list of neighbours alone, the pairs of Zr with any metal are instead counted up to the first minimum in each pair's radial distribution function, pooled over our metallic glasses: 4.06 Å for Ti–Zr and 4.18 Å for Zr–Zr. Those minima are broad, and cutoffs that were 0.1 Å shorter would lower the count around Zr by 2%. The longest of those pairs needn't touch. The solid-angle shells leave out a large atom's furthest neighbours, so the mean coordination number is under this list's average of 12.7, and the mean bond length is shorter than it would be over this list's pairs. Counts up to those minima weren't in the check against measurements. The formation energy is from the elements' crystals and molecules, whose runs had their own cutoff and k-meshes, with no correction.", "check_against_measurements": {"summary": "Against measurements on amorphous metals, this method's mean error, and its root-mean-square error in a change, were: density 3% high and 9% (31 cases); Young's modulus 9% low and 17% (58 cases, and 2 with no value). Over amorphous materials of all sorts, they were 1% high and 2% for 50 bond lengths, and 1% high and 13% for 53 coordination numbers. No formation energy or thermal conductivity was compared. Magnetisations were compared almost only for alloys rich in Fe, Co and Ni. The spins start parallel, so a dilute alloy can keep a moment here and really be no ferromagnet, as Co₄₅Y₅₅ did, with 0.12 T. Moduli for which DFT relaxed the atoms under strain, as here, weren't compared with measurements. In those that were, a learned potential proposed how the atoms shift, which relaxes them less fully, and so gives stiffer values. So this record's method is probably further below measured moduli, on average, than that comparison shows.", "properties": {"density": {"bar": "missed, with an error in a change of 9%, against a bar of 5.5% and 80% for predicting no change", "least_change_taken_as_resolved": "10%"}, "Young's modulus": {"bar": "unchecked", "least_change_taken_as_resolved": "22%"}}}, "caution": "Some of these results are doubtful; see the notes after them.", "density_g_per_cm3": {"mean": 5.012, "standard_error": 0.006, "cells": 6}, "youngs_modulus_gpa": {"mean": 99.569, "standard_error": 8.154, "cells": 3}, "mean_coordination": {"mean": 11.857, "standard_error": 0.045, "cells": 6}, "mean_bond_length_angstrom": {"mean": 2.91, "standard_error": 0.003, "cells": 6}, "formation_energy_ev_per_atom": {"mean": -0.256, "standard_error": 0.005, "cells": 6}, "reuss_lower_bound_on_youngs_modulus_gpa": 91.069, "neighbours": {"B": {"B": {"number": 0.267, "median_distance_angstrom": 1.729}, "Si": {"number": 0.1, "median_distance_angstrom": 2.026}, "Ti": {"number": 5.833, "median_distance_angstrom": 2.378}, "Zr": {"number": 2.133, "median_distance_angstrom": 2.558}}, "Si": {"B": {"number": 0.029, "median_distance_angstrom": 2.026}, "Si": {"number": 0.471, "median_distance_angstrom": 3.16}, "Ti": {"number": 6.304, "median_distance_angstrom": 2.658}, "Zr": {"number": 3.049, "median_distance_angstrom": 2.81}}, "Ti": {"B": {"number": 0.53, "median_distance_angstrom": 2.378}, "Si": {"number": 1.948, "median_distance_angstrom": 2.658}, "Ti": {"number": 6.709, "median_distance_angstrom": 2.929}, "Zr": {"number": 3.627, "median_distance_angstrom": 3.166}}, "Zr": {"B": {"number": 0.464, "median_distance_angstrom": 2.558}, "Si": {"number": 2.254, "median_distance_angstrom": 2.81}, "Ti": {"number": 8.674, "median_distance_angstrom": 3.166}, "Zr": {"number": 3.971, "median_distance_angstrom": 3.32}}}, "notes_on_the_results": {"remarks": ["Cell 1 gave no elastic constants. An atom moved by over 0.15 Å under a strain of 1%, which doesn't count as elastic.", "Cell 3 gave no elastic constants. An atom moved by over 0.15 Å under a strain of 1%, which doesn't count as elastic.", "Cell 4 gave no elastic constants. An atom moved by over 0.15 Å under a strain of 1%, which doesn't count as elastic.", "For Si–Si, over half of the pairs counted lie more than 0.4 Å beyond the sum of their covalent radii, so the figures may take in near contacts as well as bonds."]}, "run_times": ["tight r²SCAN relaxation in our DFT code, 6 runs (98 to 102 atoms): 22 to 352 s each on 16 vCPUs (AMD EPYC).", "r²SCAN relaxations in our DFT code at a strain of each sign, 29 runs (98 to 102 atoms): 55 to 203 s each on 16 vCPUs (AMD EPYC, Intel Xeon)."]}